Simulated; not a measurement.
{"formula": "ScMgZr2", "space_group": "P4/mmm", "property": "optical response and colour of a metal", "method": {"name": "r²SCAN", "program": "dft", "known_error": "In our tests on 21 metals, its reflectance near 633 nm missed the measured one by 4 percentage points in the median, but by 19 to 28 in copper, TiN and AuAl₂, and in an earlier test by 38 in VN."}, "notes": ["The spectrum is that of independent particles, without local fields or spin–orbit coupling. The free electrons' damping isn't calculated, but taken as 0.1 eV. The transitions between bands are smeared by 0.1 eV, and their lifetimes, which would smooth peaks and dips, are left out.", "A reflectance is a flat surface's at normal incidence, and the colour is that of its mirror reflection in daylight. They and ε are means over polarisations. The film is free-standing and has that mean ε, and the sunlight is AM1.5G. The sphere is far smaller than the wavelength, and a value for a range is a mean over photon energy.", "The lowest plasmon is taken as the first energy at which ε₁ rises through zero with an ε₂ under 2, or under 5 if that zero is sharp. The strongest peak of energy loss can lie far higher. Over 8 eV ε₁ often grazes zero, so the plasmon can be many eV wide, and another zero could have counted. Its energy hasn't been tested against measurement."], "values": {"unscreened_plasma_energy_of_free_electrons_eV": 2.95, "least_unscreened_plasma_energy_over_polarisations_eV": 1.81, "polarisation_of_plasmon_and_onset": "across c", "lowest_plasmon_eV": 14.59, "interband_onset_eV": null, "reflectance_percent": {"450 nm": 55, "550 nm": 60, "633 nm": 58, "650 nm": 57}, "permittivity_at_633_nm": {"ε1": -2.0, "ε2": 24}, "interband_ε2": {"0.5 eV": 70, "0.75 eV": 34, "1 eV": 26, "1.25 eV": 27, "1.5 eV": 29, "2 eV": 24, "3 eV": 14, "5 eV": 4.8}, "plasmonic_quality_−ε1/ε2_at_633_nm": 0.08, "colour_CIELAB": {"L*": 82, "a*": -2, "b*": 4, "C*": 4}, "sunlight_absorbed_by_an_opaque_piece_percent": 40, "daylight_through_a_10_nm_film_percent": 21, "width_of_hyperbolic_range_eV": 0.0, "absorption_of_a_small_sphere_in_water_um2_per_um3": {"400 to 700 nm": 16, "700 to 1350 nm": 5.2}, "mean_interband_ε2_from_800_to_2500_nm": 34}, "structure": {"cell": {"a": 3.171, "c": 9.163}, "sites": [["Sc", "1a", 0, 0, 0], ["Mg", "1b", 0, 0, 0.5], ["Zr", "2h", 0.5, 0.5, 0.2494]], "relaxed_in": "r²SCAN", "starting_structure": "a calculated one from the Alexandria database"}, "ground_state": {"method": "r²SCAN", "program": "dft", "energy_above_hull_meV_per_atom": 92, "magnetic_order": "none"}, "notes_on_the_results": {"notes": ["The free electrons' plasma energy is 2.95 eV (3.4 across c and 1.8 along c). The plasmon is given for light polarised across c, where the crystal conducts best. That polarisation's ε₁ first rises through zero at 1.27 eV, but with an ε₂ of 26 that is too damped to count as a plasmon. The lowest zero that is sharp, or has little loss, is the plasmon at 14.59 eV.", "Up to 8 eV, the mean ε₂ of the transitions between bands has a local peak of 4.7 at 7.0 eV. For light polarised across c, the ε₂ of the transitions between bands is already over 1 at 0.3 eV, the lowest energy that is looked at, so no onset is given. A clear window, in which it stays under 1 just above the plasmon, is looked for only where the plasmon lies under 5 eV.", "At 633 nm, depending on the polarisation, it reflects 55% across c and 63% along c, a contrast of 8 points.", "The absorption of a small sphere of it in water has no strong, clear peak between 0.5 and 5 eV, but rises to 110 μm² per μm³ by 5 eV. The sphere's plasmon needs ε₁ near −3.5 and a small ε₂.", "From 0.80 eV to 1.27 eV, ε₁ is negative for one polarisation and positive for another, and that is the widest of several such stretches. But to count as hyperbolic it has to be larger in size than ε₂ in both, and no such range is 0.05 eV wide. Within that stretch it comes nearest at 1.00 eV, where ε is −8.1 + 25i across c and 9.2 + 33i along c."]}, "run_times": {"this_property": ["r²SCAN single point with independent-particle optics (4 atoms, 726 k-points, 363-point k-mesh for the optics, 66 bands, k·p interpolation between the k-points): 32 s on 4 vCPUs (Intel Xeon)."]}}